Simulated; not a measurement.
{"formula": "Li3Pb2US6", "space_group": "C2/m", "property": "band gap", "method": {"name": "HSE06, without phonons or spin–orbit coupling", "program": "dft", "known_error": "We have no test on such magnets, and in our tests on four magnetic dioxides of actinides HSE06 missed the measured gap by 0.3 eV on average."}, "notes": ["Whether the gap is direct is judged in the zone of the magnetic cell, which is twice as large as the crystal's primitive cell and folds its bands.", "Spin–orbit coupling, which is left out, splits a partly filled f shell, and may change this gap markedly.", "The remaining notes are on the crystal's structure and ground state.", "A partly filled 5f shell has several states in r²SCAN, and a calculation can end in one that is up to 0.1 eV per atom above the lowest, with another gap and another ranking of the magnetic orders.", "The ground state's moments on uranium are the spins alone, without the orbital moments that spin–orbit coupling brings. The real moments on uranium, and their order, may be quite different, or they may vanish.", "r²SCAN puts the filled 5f levels of uranium too high and the empty ones too low, so the real gap may be much wider than r²SCAN's.", "r²SCAN can choose the wrong magnetic order, or give one to a crystal that really has none."], "values": {"band_gap_eV": 2.06, "gap_type": "direct", "least_direct_gap_eV": 2.06, "band_gap_with_spin_orbit_eV": null}, "structure": {"cell": {"a": 6.978, "b": 12.564, "c": 6.533, "beta": 109.21}, "sites": [["Li", "2a", 0, 0, 0], ["Li", "4g", 0, 0.369, 0], ["Pb", "4h", 0, 0.1728, 0.5], ["U", "2d", 0, 0.5, 0.5], ["S", "4i", 0.2645, 0, 0.7426], ["S", "8j", 0.2257, 0.353, 0.7563]], "relaxed_in": "r²SCAN", "starting_structure": "a calculated one from the Alexandria database"}, "ground_state": {"method": "r²SCAN", "program": "dft", "energy_above_hull_meV_per_atom": 12, "band_gap_eV": 1.44, "band_gap_with_spin_orbit_eV": 1.27, "magnetic_order": "antiferromagnetic"}, "notes_on_the_results": {"notes": ["HSE06 with spin–orbit coupling isn't set up here for magnets. The change that the coupling makes in r²SCAN would leave a gap of 1.89 eV, but what it does to this partly filled shell there needn't hold in HSE06."]}, "run_times": {"this_property": ["HSE06 single point with band energies, 2 runs (24 atoms, 12 k-points, bands at 4 k-points, spin-polarised): 4.3 to 7.4 min each on 16 vCPUs.", "PBEsol+U single point, 2 runs (24 atoms, 9 k-points, spin-polarised): 22 to 66 s each on 4 vCPUs (Intel Xeon).", "PBEsol+U search for the lowest filling of the orbitals (24 atoms, 9 k-points, spin-polarised, light settings): 42 s on 4 vCPUs (Intel Xeon).", "Together these used 3.3 vCPU-hours."]}}